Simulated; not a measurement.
{"formula": "Na4GeSe4·14H2O", "space_group": "C2", "property": "effective masses", "method": {"name": "r²SCAN+rVV10 without spin–orbit coupling or phonons, as the bare bands' conductivity masses, averaged over each edge's carriers at 300 K", "program": "The DFT code and BoltzTraP2 26.3.1", "known_error": "We have no test on bands as narrow as its holes', whose masses depend strongly on the functional, and whose real carriers often hop as small polarons, while in our tests the electrons' masses of 12 semiconductors were 8% off HSE06's."}, "notes": ["The layers lie in the ab plane.", "A carrier's mass is the harmonic mean over directions.", "The distance to the next band is the least at one k-point, among the states within 0.1 eV of the edge.", "A density-of-states mass gives the effective density of states at 300 K, and can lie under the conductivity mass where a band isn't parabolic.", "Values are capped at 50 mₑ. A heavier mass is only rough, and the interpolation's noise can make it far too light.", "Coordinates of k are in the reciprocal axes of the conventional cell.", "The remaining notes are on the crystal's structure and ground state.", "The gap in r²SCAN+rVV10 is typically 20 to 30% too narrow, by our tests."], "values": {"electron_mass_mₑ": 0.66, "electron_masses_by_direction_mₑ": {"at 7° from a": 0.52, "along b": 0.7, "at 7° from the normal to the ab plane": 0.83}, "electron_mass_within_layers_mₑ": 0.6, "electron_density_of_states_mass_mₑ": 0.63, "effective_density_of_conduction_states_at_300_K_per_cm3": 1.2e+19, "conduction_bottom_at": "Γ", "distance_to_the_next_conduction_band_eV": 1.12, "hole_mass_mₑ": 27, "hole_masses_by_direction_mₑ": {"at 21° from the normal to the ab plane": 17, "at 6° from [10−1]": 31, "along b": "over 50"}, "hole_mass_within_layers_mₑ": 36, "hole_density_of_states_mass_mₑ": 17, "effective_density_of_valence_states_at_300_K_per_cm3": 1.8e+21, "valence_top_at": "zone-boundary point k = (1, 0, −0.5)", "distance_to_the_next_valence_band_eV": 0.01}, "structure": {"cell": {"a": 12.746, "b": 10.877, "c": 8.041, "beta": 107.72}, "sites": [["Na", "4c", 0.1445, 0, 0.5897], ["Na", "4c", 0.166, 0.7046, 0.3214], ["Ge", "2a", 0, 0.2848, 0], ["O", "4c", 0.0072, 0.9771, 0.3068], ["O", "4c", 0.0298, 0.7165, 0.8161], ["O", "4c", 0.141, 0.2142, 0.5533], ["O", "4c", 0.1416, 0.7853, 0.5787], ["O", "4c", 0.171, 0.849, 0.093], ["O", "4c", 0.187, 0.5084, 0.4781], ["O", "4c", 0.2227, 0.563, 0.1416], ["H", "4c", 0.0102, 0.8958, 0.2602], ["H", "4c", 0.0386, 0.0326, 0.2378], ["H", "4c", 0.0404, 0.6271, 0.8296], ["H", "4c", 0.0823, 0.753, 0.9201], ["H", "4c", 0.091, 0.7561, 0.6401], ["H", "4c", 0.1033, 0.2701, 0.6119], ["H", "4c", 0.1139, 0.2338, 0.4296], ["H", "4c", 0.1213, 0.4666, 0.4026], ["H", "4c", 0.1514, 0.9364, 0.0845], ["H", "4c", 0.1692, 0.5102, 0.06], ["H", "4c", 0.1805, 0.5014, 0.5943], ["H", "4c", 0.213, 0.759, 0.6594], ["H", "4c", 0.2347, 0.0978, 0.9306], ["H", "4c", 0.2481, 0.8494, 0.095], ["Se", "4c", 0.0484, 0.4107, 0.7946], ["Se", "4c", 0.1504, 0.1592, 0.1377]], "relaxed_in": "r²SCAN+rVV10", "starting_structure": "a calculated one from the Materials Project"}, "ground_state": {"method": "r²SCAN+rVV10", "program": "dft", "energy_above_hull_meV_per_atom": 0, "magnetic_order": "none"}, "notes_on_the_results": {"notes": ["Holes, whose edge lies at the zone-boundary point k = (1, 0, −0.5): 16.6 mₑ at 21° from the normal to the ab plane, 30.6 at 6° from [10−1] and 52 along b, with a harmonic mean of 26.7. Within the layers the mass runs from 27.6 mₑ along a to 52 along b, with a harmonic mean of 36.0, or 35.5 with the heavier counted as 50. Their density-of-states mass, with all bands and valleys, is 17.4 mₑ. At the edge's own wavevector, the next band lies 0.03 eV lower. Among the states within 0.1 eV of the edge, that vertical distance falls to about 0.01 eV."]}, "run_times": {"this_property": ["r²SCAN+rVV10 single point with band energies, 6 runs (51 atoms, 18 k-points): from 8 s (bands at 1 k-point) to 1.9 min (bands at 225 k-points) on 16 vCPUs (AMD EPYC), summing to 6.7 min.", "BoltzTraP2, band interpolation and Boltzmann transport (51 atoms, 7 bands, 366 irreducible k-points): 4 s on 4 vCPUs (AMD EPYC).", "Together these used 1.8 vCPU-hours."]}}